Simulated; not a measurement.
{"formula": "SrY2Rh9", "space_group": "R-3m", "property": "relaxed structure and formation energy", "method": {"name": "r²SCAN", "program": "dft", "known_error": "On alloys and other crystals with few anions or none in our tests, it missed measured formation enthalpies by 0.05 eV per atom and volumes by 1.5% on average. Its competing phases and elements may have used any of our builds. Put on one zero, their energies agreed within 0.13 meV per atom in nine of ten, but about one magnetic run in fifty ended in another state."}, "notes": ["A learned potential took the relaxation's first steps, and DFT finished it. No distortion of lower symmetry was looked for, except any that an order of spins or orbitals brings, so the crystal may be unstable against one.", "The hull is built from a list of measured and predicted phases of these elements, in the same method. Most of those were relaxed by a learned potential and then loosely by DFT, which in a few left the potential's cell as it was.", "In our tests the cohesive energies of 22 transition metals missed by 0.4 eV per atom on average, and a compound carries its elements' errors in proportion.", "The states at the Fermi level are averaged over about 0.1 eV.", "A label such as Rh1 counts that element's sites, in the structure's order.", "The formation energy is relative to fcc Sr (ferromagnetic in r²SCAN, unlike the real metal; the moments lower that metal by about 8 meV per Sr atom), hcp Y (ferromagnetic in r²SCAN, unlike the real metal; the moments lower that metal by about 40 meV per Y atom) and fcc Rh.", "Our list of phases has no other structure of this formula, so none was compared."], "structure": {"cell": {"a": 5.282, "c": 25.943}, "sites": [["Sr", "3a", 0, 0, 0], ["Y", "6c", 0, 0, 0.1385], ["Rh", "3b", 0, 0, 0.5], ["Rh", "6c", 0, 0, 0.3325], ["Rh", "18h", 0.167, 0.833, 0.2504]], "relaxed_in": "r²SCAN", "before_relaxation": {"source": "a calculated one from the Alexandria database", "space_group": "R-3m", "cell": {"a": 5.326, "c": 26.204}, "sites": [["Sr", "3a", 0, 0, 0], ["Y", "6c", 0, 0, 0.1388], ["Rh", "3b", 0, 0, 0.5], ["Rh", "6c", 0, 0, 0.3328], ["Rh", "18h", 0.1665, 0.8335, 0.25]]}}, "values": {"formation_energy_eV_per_atom": -0.469, "energy_above_hull_meV_per_atom": 0, "cohesive_energy_eV_per_atom": 5.39, "band_gap_eV": 0.0, "states_at_fermi_level_per_eV_per_atom": 0.97, "unenhanced_sommerfeld_coefficient_mJ_per_K2_per_mol_of_atoms": 2.28, "density_g_per_cm3": 9.47, "volume_Å3_per_atom": 17.41, "magnetic_order": "none", "dimensions_of_bonding": 3, "is_polar": false, "nearest_neighbours_Å": {"Rh–Rh": 2.62, "Y–Rh": 3.01, "Sr–Rh": 3.05}, "neighbours": {"Sr": "18 Rh (6 at 3.05 and 12 at 3.41 Å) and 2 Y at 3.59 Å", "Y": "12 Rh (6 at 3.01, 3 at 3.14 and 3 at 3.28 Å), 3 Y at 3.38 Å and 1 Sr at 3.59 Å", "Rh1": "6 Rh at 2.65 Å and 6 Y at 3.14 Å [icosahedron]", "Rh2": "9 Rh (3 at 2.62, 3 at 2.65 and 3 at 3.05 Å) and 3 Sr at 3.05 Å", "Rh3": "7 Rh (1 at 2.62, 2 at 2.63 and 4 at 2.65 Å), 3 Y (2 at 3.01 and 1 at 3.28 Å) and 2 Sr at 3.41 Å [icosahedron]"}, "lowest_mixture_of_other_formulas": [{"formula": "YRh3", "space_group": "P6_3/mmc", "share_of_atoms": 0.667, "formation_energy_eV_per_atom": -0.598, "structure_is_from": "the Materials Project"}, {"formula": "SrRh2", "space_group": "Fd-3m", "share_of_atoms": 0.25, "formation_energy_eV_per_atom": -0.278, "structure_is_from": "the Materials Project"}, {"formula": "Rh", "share_of_atoms": 0.083}], "energy_above_that_mixture_meV_per_atom": -1}, "notes_on_the_results": {"notes": ["The relaxed crystal is itself among the listed phases, one from Alexandria.", "No lower state came from starting with parallel or opposed spins."]}, "run_times": {"relaxation_and_ground_state": ["The learned potential PET-MAD, first guess at the structure, which DFT may not use (12 atoms): 9 s on 4 vCPUs (Intel Xeon).", "r²SCAN single point, 16 runs (12 atoms): from 9 s (200 k-points, light settings) to 30 s (196 k-points, spin-polarised, light settings) on 4 vCPUs (AMD EPYC), summing to 5.5 min.", "r²SCAN single point, 4 runs (spin-polarised, light settings): from 17 s (24 atoms, 98 k-points) to 31 s (24 atoms, 100 k-points) on 16 vCPUs (AMD EPYC), summing to 91 s.", "r²SCAN relaxation (12 atoms, 196 k-points, 5 steps): 12 s on 16 vCPUs (AMD EPYC).", "r²SCAN single point with band energies (12 atoms, 256 k-points, bands at 150 k-points): 14 s on 16 vCPUs (AMD EPYC).", "Together these used 54 vCPU-minutes."]}}